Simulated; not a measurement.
{"formula": "BiGaTe", "space_group": "Cm", "property": "Pockels effect", "method": {"name": "r²SCAN perturbation theory for χ⁽²⁾, the Raman tensors and the Born charges, and r²SCAN+rVV10 finite displacements for the vibrations at Γ, in a clamped cell at 0 K and at low optical frequency", "program": "The DFT code, with our own scripts for combining those by Veithen, Gonze and Ghosez's formula", "known_error": "In our tests on three crystals whose gaps in r²SCAN are under 1.5 eV, CdSe's r was 0.9 times the measured one, GaAs's 1.4 times, and CuCl's had the wrong sign."}, "notes": ["r is in Voigt's notation, with x along a, y along b and z normal to both. Symmetry gives the entries that aren't listed, and all change sign in the inverted crystal.", "Each largest value is over all polarisations of the light and directions of the field. The field's sense, which isn't given, is the one that makes r positive, and its parts' signs follow that.", "A field E changes the refractive index n by −n³rE/2.", "A direction in square brackets is a lattice vector's.", "The electrons' and the ions' parts are given for the six largest entries only.", "If spin–orbit coupling, which this response leaves out, makes the real gap narrower than r²SCAN's is without it, the electrons' response is probably larger, and if it closes or inverts the gap these values don't hold.", "Where a cation has a lone pair, as Pb, Bi and Sn can, r²SCAN can greatly overstate the polar distortion, as it did in PbTiO₃ and Sn₂P₂S₆.", "The tests that give the known error had no compound of Bi.", "The remaining notes are on the crystal's structure and ground state.", "The ground state's two gaps alone don't show whether spin–orbit coupling has inverted the bands.", "Without spin–orbit coupling, the gap in r²SCAN+rVV10 of a compound of Pb, Bi or Po can be far wider than the real one, as it is in PbTe and Bi₂Te₃.", "With spin–orbit coupling a gap in r²SCAN+rVV10 is usually too narrow, unless the bands are inverted, so it needn't be nearer the real one than the gap without."], "values": {"largest_r_pm_per_V": 6.42, "largest_n3r_pm_per_V": 168, "largest_n3r_over_the_permittivity_along_the_field_pm_per_V": 17.7, "of_the_largest_r": {"light_polarised": "along [101]", "field": "at θ = 66° from z and φ = 0° from x", "electrons_part_pm_per_V": 2.37, "ions_part_pm_per_V": 4.05, "clamped_permittivity_along_the_field": 9.51, "vibrations_that_give_most": [{"frequency_cm-1": 103, "part_pm_per_V": 3.51, "kinetic_energy": "54% on Te and 42% on Bi"}]}, "r_pm_per_V": {"r11": 5.38, "r31": 2.26, "r13": 1.82, "r62": -1.63, "r51": 1.38, "r23": 1.35, "r53": 1.33, "r42": 1.3, "r21": -0.82, "r33": 0.32}, "electrons_parts_pm_per_V": {"r11": 1.86, "r31": 0.8, "r13": 0.62, "r62": -1.82, "r51": 0.62, "r23": 0.99}, "ions_parts_pm_per_V": {"r11": 3.53, "r31": 1.46, "r13": 1.2, "r62": 0.19, "r51": 0.77, "r23": 0.36}, "refractive_indices_for_light_polarised": {"at θ = 48° from z and φ = 180° from x": 2.962, "at θ = 42° from z and φ = 0° from x": 2.972, "along b": 3.43}}, "structure": {"cell": {"a": 16.307, "b": 4.151, "c": 6.856, "beta": 115.49}, "sites": [["Bi", "2a", 0, 0, 0], ["Bi", "2a", 0.4931, 0, 0.678], ["Ga", "2a", 0.1836, 0, 0.2512], ["Ga", "2a", 0.674, 0, 0.7872], ["Te", "2a", 0.2502, 0, 0.6809], ["Te", "2a", 0.7798, 0, 0.2101]], "relaxed_in": "r²SCAN+rVV10", "starting_structure": "a calculated one from the Alexandria database"}, "ground_state": {"method": "r²SCAN+rVV10", "program": "dft", "energy_above_hull_meV_per_atom": 52, "magnetic_order": "none"}, "notes_on_the_results": {"notes": ["The electrons' response keeps r²SCAN's own gap, which is about 1.3 eV on its k-mesh, though a mesh can miss the band edges. The cell is clamped, as above its acoustic resonances, so the part that a piezoelectric strain adds is left out.", "The product n³r is largest for about the same light and field as r.", "The ratio of n³r to the clamped permittivity along the field is largest for about the same light and field as r."]}, "run_times": {"this_property": ["r²SCAN DFPT Raman tensors and χ⁽²⁾ with their ground state (6 atoms, 48 k-points, 972-point k-mesh for the density and further k-points of its own for the field's response): 41 min on 16 vCPUs (Intel Xeon).", "r²SCAN+rVV10 finite-difference Γ-point phonons with their ground state (6 atoms, 135 k-points): 51 s on 16 vCPUs (AMD EPYC).", "r²SCAN DFPT permittivity and Born charges with their ground state (6 atoms, 135 k-points, 525-point k-mesh for the density and further k-points of its own for the field's response): 2.4 min on 16 vCPUs (Intel Xeon).", "Together these used 12 vCPU-hours."]}}